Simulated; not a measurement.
{"material": "amorphous SiO₂/largely crystalline HfO₂ with an oxide layer of 75% In and 25% Ho", "family": "dipole layers between amorphous silica and largely crystalline hafnia", "design": {"dopant": "Ho", "codopant": "In", "share": 75}, "added_cations_1e14_per_cm2": {"Ho": 1.81, "In": 5.44}, "method": "Learned potentials made this structure. NEP89 quenched the two films, and PET-MAD relaxed them, and then, with every mass set to 25 u, melted the middle of the stack at 5000 K, held it at 3200 K for 4.5 ps, cooled it to 1400 K in 9 ps and then to 100 K, and relaxed it. r²SCAN in our DFT code at 500 eV (PAW, Γ point, dipole correction) then relaxed it for up to 12 steps, towards 0.12 eV/Å. Atoms tagged 0 stayed where the potentials put them, and those tagged 2 moved as one body. The undoped stacks' and crystalline oxides' values were calculated beforehand in our DFT code, with the same PAW files. A threshold shift is the vacuum step of a blank, which is the same stack with a layer of HfO₂, less this stack's. The learned potential is poor for open 4f shells, so it melted Y in place of Ho, and only the DFT relaxation tells the two apart. There Ho is trivalent, with its 4f electrons held in the core, so their levels are left out of the gap.", "check_against_measurements": "This method missed its check: for six elements, differences between mean shifts were 0.32 V off, where 0.25 was allowed and predicting no change gives 0.44. That supports a large change's direction, and not its size. The other quantities are unchecked. No measured shift was compared for Ho. No measured shift was compared for In.", "limits": "There is no silicon channel, gate metal or fixed charge, and the layer was put at the interface by hand. The potentials have no explicit long-range electrostatics. PET-MAD's energies favour large dipoles more than r²SCAN's do, so it probably exaggerates differences between layers. The slab's free faces can set its gap. The melt's height is fixed by an assumed volume for each oxide, which the added thickness mostly repeats.", "note": "This is one small glass. Its step scatters from glass to glass by 0.6 to 1.2 V, depending on the layer, so only the mean of many is a prediction. A state's shares are as our DFT code divides it among the atoms, and another division would give other shares.", "caution": "Some of these results are doubtful; see the notes after them.", "zero_of_the_shifts": "The blank only adds HfO₂ to HfO₂, which should shift nothing, yet its vacuum step lies 0.26 ± 0.05 V from that of the stack with no layer, for an unknown cause. So the zero of these shifts is unsure by about that much, and those from the blank were mostly more negative than the measured ones. This layer's mean shift is negative from the blank and positive from the stack with no layer, so the calculation doesn't show which way it moves a threshold.", "threshold_shift_of_all_cells_V": {"mean": -0.193, "standard_error": 0.067, "cells": 126, "mean_from_the_stack_with_no_layer": 0.059}, "r2SCAN": {"vacuum_step_hafnia_less_silica_eV": -1.667, "slab_gap_eV": 2.873, "highest_filled_state_shares": {"O": 0.96, "Si": 0.01, "Hf": 0.02, "Ho": 0.01, "In": 0.01}, "lowest_empty_state_shares": {"O": 0.54, "Si": 0.01, "Hf": 0.07, "Ho": 0.0, "In": 0.38}, "threshold_shift_V": 0.651, "largest_force_left_eV_per_angstrom": 0.082, "dopants": {"Ho": {"effective_coordination_number": 5.63, "oxygen_bond_angstrom": 2.257, "share_of_its_oxygens_on_Si": 0.55, "share_of_its_oxygens_on_Hf": 0.64}, "In": {"effective_coordination_number": 4.83, "oxygen_bond_angstrom": 2.151, "share_of_its_oxygens_on_Si": 0.29, "share_of_its_oxygens_on_Hf": 0.67}}, "Si_O_Si_bridges": 41, "oxygens_on_one_Si": 14, "O_O_bonds": 0}, "structure_from_the_learned_potentials": {"cell_angstrom": [10.5, 10.5, 29.0], "elements": "O Si O O O Si Si Si Si O O Si O O O O Si O O O O O O Si O Si O O O O O Si O O O O Si O O Si O O Si O Si Si O O O Si Si Si Si O Si Si O Si O O O Si Si O O O O O O O O O O Hf O O O Hf Hf Hf O O O Hf O O O O Hf Hf Hf Hf O Hf Hf O O O O O Hf Hf O O O Hf Hf Hf O O O O O O O Hf O O O O O O O Hf O O Hf Hf Hf O O Hf O O O O Hf O O O O O O Hf O Ho O In O O In Ho O In O In O In O O O In O O", "tags": "10011101111111000001100011010111011110101011100001010001110100000111000122221112212121111111212211222121222122221112111221121212211122112211221211111111111111111111", "positions_angstrom": [[4.46, 6.965, 11.278], [4.524, 10.298, 5.815], [1.972, 4.996, 6.361], [3.156, 0.228, 9.385], [2.13, 5.326, 10.751], [3.063, 1.335, 10.517], [3.104, 3.962, 6.931], [0.768, 5.749, 11.608], [5.197, 8.361, 11.242], [1.131, 9.039, 9.891], [8.698, 7.053, 12.788], [3.288, 8.839, 13.382], [1.992, 0.632, 11.519], [6.887, 3.16, 10.512], [4.598, 0.019, 7.453], [3.506, 0.895, 5.152], [0.924, 6.164, 6.826], [7.426, 4.479, 6.208], [9.435, 8.549, 8.525], [10.237, 4.516, 11.393], [4.503, 9.325, 12.396], [1.912, 10.171, 6.756], [0.801, 6.593, 8.395], [9.848, 1.529, 6.159], [3.537, 7.366, 13.967], [8.716, 7.932, 19.05], [3.828, 8.836, 5.591], [7.944, 0.351, 12.467], [4.62, 3.964, 6.264], [0.54, 3.032, 13.484], [4.44, 4.243, 10.786], [0.197, 7.779, 9.364], [3.237, 8.404, 8.109], [5.51, 3.284, 12.836], [8.648, 3.567, 13.284], [6.443, 6.048, 13.075], [1.232, 9.699, 11.384], [7.57, 10.186, 7.408], [9.202, 5.753, 15.357], [2.565, 8.672, 6.635], [10.161, 9.94, 11.824], [9.697, 3.078, 6.566], [5.437, 3.003, 11.272], [6.807, 8.15, 11.493], [7.398, 6.67, 11.884], [2.15, 1.126, 6.034], [9.974, 0.565, 7.472], [9.91, 5.659, 6.442], [6.497, 2.114, 6.795], [3.022, 4.26, 9.951], [7.138, 0.727, 6.224], [9.015, 0.569, 11.296], [8.919, 4.444, 6.914], [8.658, 4.427, 8.532], [4.135, 9.626, 8.738], [7.313, 4.422, 9.514], [5.202, 9.121, 9.795], [9.935, 3.232, 12.328], [6.092, 4.233, 8.41], [1.245, 5.918, 13.138], [2.488, 2.455, 6.93], [8.942, 10.105, 8.29], [6.124, 3.7, 6.867], [1.508, 7.546, 6.152], [8.492, 1.073, 5.38], [7.43, 5.711, 10.536], [8.645, 0.212, 9.767], [0.031, 6.976, 10.776], [3.309, 4.565, 8.396], [6.03, 0.002, 5.279], [0.724, 1.404, 5.302], [2.42, 2.755, 10.073], [3.64, 2.638, 22.03], [5.39, 3.755, 22.312], [0.144, 5.165, 21.83], [5.384, 5.126, 23.781], [8.827, 4.331, 20.103], [7.045, 0.234, 19.603], [6.887, 5.042, 19.671], [7.143, 1.172, 23.421], [7.141, 10.415, 21.839], [1.592, 7.842, 16.379], [1.889, 10.376, 23.793], [5.199, 4.36, 16.484], [7.138, 7.889, 22.022], [6.122, 6.569, 16.643], [8.925, 9.144, 20.145], [1.762, 9.189, 20.224], [10.008, 3.974, 14.992], [3.664, 10.44, 19.695], [0.234, 5.024, 19.635], [7.618, 10.014, 16.173], [3.629, 5.166, 21.83], [7.394, 6.334, 14.962], [8.894, 3.754, 22.315], [8.887, 5.128, 23.782], [7.862, 8.725, 17.882], [0.107, 3.562, 18.255], [8.896, 10.376, 23.791], [5.391, 10.376, 23.795], [5.388, 9.006, 22.322], [3.593, 4.931, 19.664], [3.638, 10.414, 21.838], [6.945, 4.002, 18.003], [0.143, 2.639, 22.032], [3.634, 6.417, 23.415], [1.891, 3.756, 22.318], [0.289, 0.261, 19.729], [0.142, 10.416, 21.834], [0.137, 7.89, 22.025], [5.394, 2.319, 23.841], [1.883, 7.569, 23.845], [8.965, 2.606, 15.937], [5.02, 6.236, 19.105], [5.608, 9.545, 16.908], [3.642, 1.169, 23.421], [2.055, 1.16, 19.392], [10.082, 7.05, 18.892], [7.477, 6.941, 19.386], [1.893, 2.318, 23.849], [5.389, 7.566, 23.843], [1.251, 4.41, 15.922], [5.691, 9.131, 19.997], [7.136, 6.419, 23.411], [3.611, 3.969, 17.914], [7.133, 5.165, 21.826], [5.73, 7.928, 18.13], [8.889, 9.007, 22.318], [0.143, 1.167, 23.422], [4.601, 1.638, 10.987], [7.492, 8.37, 14.952], [1.652, 8.052, 18.401], [7.145, 2.64, 22.028], [8.884, 7.568, 23.842], [9.036, 1.304, 19.677], [1.844, 3.95, 20.257], [1.887, 9.007, 22.318], [3.636, 7.889, 22.031], [5.308, 3.941, 20.28], [5.059, 2.491, 15.89], [1.887, 5.127, 23.792], [8.892, 2.319, 23.848], [1.985, 6.207, 19.125], [0.137, 6.42, 23.415], [3.567, 8.812, 18.406], [4.321, 5.508, 12.871], [2.39, 1.041, 16.542], [4.462, 0.508, 15.819], [9.698, 2.017, 11.288], [6.486, 0.479, 14.915], [1.928, 2.911, 17.3], [6.961, 2.497, 14.295], [6.729, 4.437, 15.219], [1.113, 9.972, 15.862], [3.049, 9.907, 14.606], [2.109, 6.194, 15.11], [7.483, 0.873, 17.732], [8.611, 2.69, 17.999], [3.932, 5.098, 15.126], [1.877, 8.769, 12.527], [0.396, 9.711, 18.016], [8.719, 9.079, 13.387], [9.625, 9.958, 15.191], [5.272, 1.103, 19.555]]}, "structure_after_r2SCAN": {"cell_angstrom": [10.5, 10.5, 29.0], "elements": "O Si O O O Si Si Si Si O O Si O O O O Si O O O O O O Si O Si O O O O O Si O O O O Si O O Si O O Si O Si Si O O O Si Si Si Si O Si Si O Si O O O Si Si O O O O O O O O O O Hf O O O Hf Hf Hf O O O Hf O O O O Hf Hf Hf Hf O Hf Hf O O O O O Hf Hf O O O Hf Hf Hf O O O O O O O Hf O O O O O O O Hf O O Hf Hf Hf O O Hf O O O O Hf O O O O O O Hf O Ho O In O O In Ho O In O In O In O O O In O O", "tags": "10011101111111000001100011010111011110101011100001010001110100000111000122221112212121111111212211222121222122221112111221121212211122112211221211111111111111111111", "positions_angstrom": [[4.548, 6.874, 11.18], [4.524, 10.298, 5.815], [1.972, 4.996, 6.361], [3.115, 0.196, 9.364], [2.14, 5.295, 10.774], [3.028, 1.3, 10.496], [3.104, 3.962, 6.931], [0.713, 5.712, 11.543], [5.222, 8.299, 11.188], [1.102, 9.046, 9.847], [8.701, 6.942, 12.721], [3.252, 8.664, 13.27], [1.975, 0.59, 11.514], [6.898, 3.098, 10.455], [4.598, 0.019, 7.453], [3.506, 0.895, 5.152], [0.924, 6.164, 6.826], [7.426, 4.479, 6.208], [9.435, 8.549, 8.525], [10.211, 4.468, 11.267], [4.488, 9.214, 12.347], [1.912, 10.171, 6.756], [0.801, 6.593, 8.395], [9.848, 1.529, 6.159], [3.498, 7.175, 13.807], [8.576, 7.603, 18.836], [3.828, 8.836, 5.591], [7.923, 0.373, 12.436], [4.62, 3.964, 6.264], [0.537, 2.978, 13.372], [4.438, 4.167, 10.735], [0.182, 7.777, 9.342], [3.237, 8.404, 8.109], [5.529, 3.186, 12.755], [8.631, 3.486, 13.174], [6.435, 5.934, 12.981], [1.199, 9.667, 11.349], [7.57, 10.186, 7.408], [9.133, 5.55, 15.365], [2.565, 8.672, 6.635], [10.13, 9.904, 11.804], [9.697, 3.078, 6.566], [5.442, 2.923, 11.196], [6.836, 8.119, 11.5], [7.395, 6.596, 11.83], [2.15, 1.126, 6.034], [9.974, 0.565, 7.472], [9.91, 5.659, 6.442], [6.497, 2.114, 6.795], [3.003, 4.227, 9.937], [7.138, 0.727, 6.224], [9.011, 0.549, 11.268], [8.919, 4.444, 6.914], [8.658, 4.427, 8.532], [4.135, 9.626, 8.738], [7.316, 4.385, 9.489], [5.222, 9.113, 9.774], [9.934, 3.196, 12.223], [6.092, 4.233, 8.41], [1.061, 5.873, 13.091], [2.488, 2.455, 6.93], [8.942, 10.105, 8.29], [6.124, 3.7, 6.867], [1.508, 7.546, 6.152], [8.492, 1.073, 5.38], [7.41, 5.683, 10.474], [8.599, 0.174, 9.761], [0.004, 6.961, 10.735], [3.309, 4.565, 8.396], [6.03, 0.002, 5.279], [0.724, 1.404, 5.302], [2.389, 2.726, 10.06], [3.502, 2.258, 21.801], [5.252, 3.374, 22.082], [0.006, 4.785, 21.6], [5.246, 4.745, 23.551], [8.686, 3.957, 19.854], [6.929, -0.143, 19.383], [6.737, 4.725, 19.456], [7.005, 0.792, 23.192], [7.003, 10.035, 21.61], [1.486, 7.599, 16.17], [1.751, 9.995, 23.564], [5.128, 4.098, 16.279], [7.0, 7.509, 21.792], [6.008, 6.317, 16.466], [8.816, 8.777, 19.953], [1.62, 8.808, 19.994], [9.919, 3.792, 14.914], [3.554, 10.081, 19.478], [0.11, 4.688, 19.409], [7.563, 9.794, 16.028], [3.491, 4.785, 21.6], [7.351, 6.121, 14.875], [8.756, 3.373, 22.085], [8.749, 4.748, 23.552], [7.7, 8.497, 17.753], [-0.008, 3.23, 18.034], [8.758, 9.996, 23.562], [5.253, 9.996, 23.565], [5.25, 8.626, 22.092], [3.466, 4.591, 19.443], [3.499, 10.034, 21.608], [6.816, 3.728, 17.777], [0.005, 2.258, 21.803], [3.496, 6.036, 23.186], [1.753, 3.376, 22.088], [0.172, -0.076, 19.53], [0.004, 10.036, 21.604], [-0.001, 7.51, 21.796], [5.256, 1.938, 23.611], [1.745, 7.189, 23.615], [8.853, 2.359, 15.757], [4.884, 5.901, 18.89], [5.491, 9.33, 16.8], [3.504, 0.789, 23.192], [1.944, 0.798, 19.256], [9.94, 6.726, 18.65], [7.343, 6.614, 19.162], [1.755, 1.938, 23.619], [5.25, 7.186, 23.614], [1.179, 4.22, 15.807], [5.521, 8.773, 19.819], [6.998, 6.039, 23.181], [3.531, 3.655, 17.69], [6.995, 4.784, 21.596], [5.548, 7.642, 17.934], [8.751, 8.626, 22.088], [0.005, 0.787, 23.192], [4.584, 1.574, 10.916], [7.39, 8.156, 14.828], [1.506, 7.706, 18.187], [7.007, 2.259, 21.798], [8.746, 7.188, 23.612], [8.912, 0.942, 19.501], [1.71, 3.606, 20.022], [1.748, 8.626, 22.089], [3.498, 7.509, 21.801], [5.174, 3.597, 20.049], [5.019, 2.25, 15.638], [1.749, 4.746, 23.562], [8.754, 1.939, 23.618], [1.844, 5.853, 18.881], [-0.001, 6.04, 23.185], [3.439, 8.428, 18.195], [4.363, 5.381, 12.757], [2.312, 0.786, 16.404], [4.41, 0.285, 15.669], [9.72, 1.974, 11.192], [6.45, 0.244, 14.763], [1.828, 2.654, 17.076], [6.963, 2.271, 14.139], [6.672, 4.219, 15.04], [1.038, 9.717, 15.711], [2.986, 9.69, 14.51], [2.049, 5.969, 14.935], [7.358, 0.64, 17.563], [8.492, 2.402, 17.843], [3.859, 4.874, 14.932], [1.858, 8.655, 12.403], [0.268, 9.399, 17.801], [8.568, 8.978, 13.257], [9.53, 9.773, 15.065], [5.159, 0.737, 19.367]]}, "notes_on_the_results": {"known_limit": "Where our DFT code holds a lanthanide's 4f shell in the core, it uses pslibrary's PAW files with an added f projector. That projector was set by agreement with VASP, so a repeat in VASP isn't wholly independent. "}, "run_times": ["melt and quench of 2 cells with the learned potential PET-MAD, 64 runs (164 atoms): 1,989 to 6,169 s each on 4 vCPUs (AMD EPYC, Intel Xeon).", "r²SCAN relaxation in our DFT code, 128 runs (164 atoms): 141 to 1,187 s each on 16 vCPUs (AMD EPYC, Intel Xeon).", "HSE06 single point in our DFT code, 4 runs (164 atoms): 423 to 1,317 s each on 16 vCPUs (AMD EPYC, Intel Xeon)."]}